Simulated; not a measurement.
{"formula": "LiTlZnBr4", "space_group": "P2_1/m", "property": "relaxed structure and formation energy", "method": {"name": "r²SCAN+rVV10", "program": "our DFT code"}, "notes": ["The values with spin–orbit coupling rest on a further run, with no atom moved. All the others leave it out. In our tests on six compounds, our DFT code and VASP differed by 0.01 eV per atom on average in the coupling's effect on the formation energy.", "The hull is built from a list of measured and predicted phases of these elements, in the same method. Most of those were relaxed by a learned potential and then loosely by DFT, which in a few left the potential's cell as it was.", "Without spin–orbit coupling, which lowers free atoms of Tl, Pb, Bi and Po, the cohesive energy is too high.", "A label such as Br1 counts that element's sites, in the structure's order.", "The formation energy is relative to bcc Li, hcp Tl, hcp Zn and solid Br₂.", "Our list of phases has no other structure of this formula, so none was compared.", "Without spin–orbit coupling, the gap in r²SCAN+rVV10 of a halide of Tl or Pb is typically about 10% too narrow.", "With spin–orbit coupling a gap in r²SCAN+rVV10 is usually too narrow, so it needn't be nearer the real one than the gap without."], "values": {"formation_energy_eV_per_atom": -1.178, "energy_above_hull_meV_per_atom": 34, "cohesive_energy_eV_per_atom": 2.83, "band_gap_eV": 4.02, "gap_is_direct": false, "least_direct_gap_eV": 4.04, "density_g_per_cm3": 4.96, "volume_Å3_per_atom": 28.5, "magnetic_order": "none", "formation_energy_with_spin_orbit_eV_per_atom": -1.15, "band_gap_with_spin_orbit_eV": 3.69, "least_direct_gap_with_spin_orbit_eV": 3.77, "dimensions_of_bonding": 3, "is_polar": false, "nearest_neighbours_Å": {"Zn–Br": 2.37, "Li–Br": 2.53, "Tl–Br": 3.32}, "neighbours": {"Li": "4 Br (1 at 2.53, 2 at 2.60 and 1 at 2.61 Å) [LiBr₄, with angles of 90, 96, 102 and 130°]", "Tl": "9 Br at 3.32 to 3.82 Å and 1 Zn at 3.75 Å", "Zn": "4 Br (1 at 2.37, 2 at 2.41 and 1 at 2.45 Å) [ZnBr₄ tetrahedron, angles 100 to 120°]", "Br1": "1 Zn at 2.45 Å, 1 Li at 2.61 Å and 4 Tl (1 at 3.41, 1 at 3.64 and 2 at 3.82 Å)", "Br2": "1 Zn at 2.37 Å, 1 Li at 2.53 Å and 1 Tl at 3.32 Å", "Br3": "1 Zn at 2.41 Å, 1 Li at 2.60 Å and 2 Tl at 3.37 and 3.46 Å"}, "shortest_distances_of_other_pairs_Å": {"Li–Zn": 3.19, "Li–Tl": 3.86}, "lowest_mixture_of_other_formulas": [{"formula": "Li2ZnBr4", "space_group": "Pnma", "share_of_atoms": 0.5, "formation_energy_eV_per_atom": -1.426, "structure_is_from": "the Materials Project"}, {"formula": "Tl2ZnBr4", "space_group": "P2_1/m", "share_of_atoms": 0.5, "formation_energy_eV_per_atom": -0.998, "structure_is_by_analogy": true}], "energy_above_that_mixture_meV_per_atom": 34}, "structure": {"cell": {"a": 6.4, "b": 7.384, "c": 8.751, "beta": 105.23}, "sites": [["Li", "2e", 0.2048, 0.25, 0.3532], ["Tl", "2e", 0.2875, 0.25, 0.932], ["Zn", "2e", 0.6982, 0.25, 0.3271], ["Br", "2e", 0.8697, 0.25, 0.1075], ["Br", "2e", 0.9912, 0.25, 0.5592], ["Br", "4f", 0.446, 0.0007, 0.2781]], "relaxed_in": "r²SCAN+rVV10", "before_relaxation": {"source": "a calculated one from the Alexandria database", "space_group": "P2_1/m", "cell": {"a": 6.508, "b": 8.183, "c": 8.926, "beta": 103.73}, "sites": [["Li", "2e", 0.2015, 0.25, 0.3237], ["Tl", "2e", 0.3103, 0.25, 0.9186], ["Zn", "2e", 0.7069, 0.25, 0.3111], ["Br", "2e", 0.876, 0.25, 0.0903], ["Br", "2e", 0.9987, 0.25, 0.5341], ["Br", "4f", 0.4548, 0.0225, 0.27]]}}, "notes_on_the_results": {"notes": ["DFT reaches this structure both by itself and after a learned potential has taken the relaxation's first steps. No distortion of lower symmetry was looked for, except any that an order of spins or orbitals brings, so the crystal may be unstable against one.", "Through its 4 Br, Li shares a face with 1 Tl, edges with 2 Zn, and corners with 6 Tl. Through its 9 Br, Tl shares faces with 1 Li, 2 Tl and 1 Zn, edges with 2 Tl and 2 Zn, and corners with 6 Li, 4 Tl and 2 Zn. Through its 4 Br, Zn shares a face with 1 Tl, edges with 2 Li and 2 Tl, and corners with 2 Tl.", "No moments survive from a start with parallel spins.", "The band gap is indirect, from Γ to a point near k = (0.13, 0.02, 0.02). At their nearest, the two edges' k-points lie 0.14 Å⁻¹ apart. The least direct gap lies at a point near k = (0.1, 0, 0.03). Here k is in the reciprocal axes of the conventional cell."], "on_the_method": {"known_error": "On compounds with a large volume per atom in our tests, it missed measured formation enthalpies by 0.06 eV per atom and volumes by 1.7% on average. Its competing phases and elements may have used any of our builds. Put on one zero, their energies agreed within 0.13 meV per atom in nine of ten, but about one magnetic run in fifty ended in another state."}}, "run_times": {"relaxation_and_ground_state": ["The learned potential PET-MAD, first guess at the structure, which DFT may not use (14 atoms): 13 s on 4 vCPUs (AMD EPYC).", "Our DFT code, r²SCAN+rVV10 single point, 3 runs (14 atoms): from 12 s (20 k-points) to 26 s (24 k-points, spin-polarised) on 4 vCPUs (Intel Xeon), summing to 59 s.", "Our DFT code, r²SCAN+rVV10 relaxation, 4 runs (14 atoms): from 4 s (12 k-points, 6 steps) to 12 s (24 k-points, 7 steps) on 16 vCPUs, summing to 32 s.", "Our DFT code, r²SCAN+rVV10 single point with band energies, 3 runs (14 atoms, 24 k-points): from 6 s (bands at 43 k-points) to 13 s (bands at 57 k-points) on 16 vCPUs (Intel Xeon), summing to 30 s.", "Our DFT code, r²SCAN+rVV10 single point with band energies (14 atoms, 24 k-points, bands at 17 k-points): 17 s on 4 vCPUs (Intel Xeon).", "Our DFT code, r²SCAN+rVV10+SOC single point with band energies, 2 runs (14 atoms, 20 k-points): 5 s (bands at 14 k-points) and 12 s (with a search for the band edges over many further k-points) on 16 vCPUs (AMD EPYC).", "Together these used 27 vCPU-minutes."]}}